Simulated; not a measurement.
{"material": "Os(0001) on MoN(10−10) (δ-MoN structure)", "family": "metal films on conducting carbides and nitrides", "design": {"metal": "Os(0001)", "substrate": "MoN(10-10)"}, "interface": "Os(0001) on MoN(10−10) (δ-MoN structure)", "metal_structure": "hcp", "model": "A clean film on a clean face, at 0 K. It is strained to a common cell with at least six of its atoms to a layer, and never to a smaller one or a multiple of that, even where the two lattices match, so it usually meets the face at many different sites. The work of adhesion is the work to part them, or twice the metal's surface energy if that is less. The contact angle follows from it by the Young–Dupré equation.", "method": "r²SCAN+rVV10 with PAW at 450 eV, in the DFT code. The learned potential PET-MAD searched for the face's reconstruction and the film's placing, and DFT relaxed the lowest that it found, with the ceramic's lower half held and the film's outer layers rigid. There is no dipole correction. Each material's crystal and surface energy, and an insulator's band edges, were calculated once beforehand, and aren't among this design's timed runs.", "check_against_measurements": {"summary": "The work of adhesion was compared with published wetting, mostly read at second hand (Samsonov 1980, Xiao 1996, Nicholas 1998, Frage 2002, and others). Nearly all is of liquid drops, whose works were divided by 0.78, the median ratio of the liquids' measured tensions to the calculated surface energies. Only six pairs on these crystals were scored, too few for a verdict. Changes between Ag, Cu, Co and Ni on TiN were 0.89 J/m² off, against 1.68 for predicting none. The one change of substrate was 2.7 J/m² off, against a single doubtful angle for Co on ZrN, so the least change is supported only for a change of metal. On TiN and TiC, Ag, Cu, Co and Sn came out 0.5 to 1.2 J/m² too high. Pairs that reacted in the laboratory or were disputed were left out, though some are allowed here, such as Co on TiC. The angle was not scored, and the height is unchecked. Those six are all on the rock salt structure. Two that were found later, Cu on Mo₂C and Ag on Ti₂SnC, were missed by 0.1 and 0.2 J/m². The second was calculated to wet fully, so its value is just twice silver's surface energy. The other structures are unchecked, as are films of Sb, Bi and compounds.", "properties": {"work of adhesion": {"bar": "missed, with an error in a change of 1.30 J/m² where at most 0.45 was allowed, on 4 independent changes where 8 were needed", "least_change_taken_as_resolved": "1.5 J/m²"}}}, "work_of_adhesion_J_per_m2": 3.62, "work_to_part_J_per_m2": 3.62, "work_to_part_before_sides_relax_J_per_m2": 4.04, "work_to_part_by_PET_MAD_J_per_m2": 2.62, "contact_angle_degrees": 90, "metal_surface_energy_J_per_m2": 3.64, "ceramic_surface_energy_mean_of_both_faces_J_per_m2": 2.47, "first_layer_above_highest_ceramic_atom_angstrom": 1.88, "first_layer_to_nearest_ceramic_atom": {"Os–N": {"least_angstrom": 2.02, "mean_angstrom": 2.36}, "Os–Mo": {"least_angstrom": 2.71, "mean_angstrom": 2.92}}, "in_the_top_angstrom_of_a_cell_of_the_bare_face": "3 N and 4 Mo", "area_angstrom2": 64.4, "film_principal_strains": [0.0687, -0.0659], "angle_as_laid_between_film_shortest_in_plane_bond_and_face_shortest_repeat_degrees": 0.0, "k_mesh": [5, 2, 1], "crystals": ["MoN is indexed in P63mc, with a = 5.723 Å, c = 5.630 Å, as DFT relaxed it. It started from the Crystallography Open Database's entry 1532798, which PET-MAD relaxed first."], "structure_relaxed_by_PET_MAD": {"cell_angstrom": [[0.0, 5.63, 0.0], [-11.447, 0.0, 0.0], [0.0, 0.0, 28.162]], "elements": ["N", "N", "N", "N", "Mo", "Mo", "Mo", "Mo", "Mo", "Mo", "Mo", "Mo", "N", "N", "N", "N", "N", "N", "N", "N", "Mo", "Mo", "Mo", "Mo", "Mo", "Mo", "Mo", "Mo", "N", "N", "N", "N", "N", "N", "N", "N", "Mo", "Mo", "Mo", "Mo", "Mo", "Mo", "Mo", "Mo", "N", "N", "N", "N", "N", "N", "N", "N", "Mo", "Mo", "Mo", "Mo", "Mo", "Mo", "Mo", "Mo", "N", "N", "N", "N", "Os", "Os", "Os", "Os", "Os", "Os", "Os", "Os", "Os", "Os", "Os", "Os", "Os", "Os", "Os", "Os", "Os", "Os", "Os", "Os", "Os", "Os", "Os", "Os", "Os", "Os", "Os", "Os", "Os", "Os", "Os", "Os", "Os", "Os", "Os", "Os", "Os", "Os", "Os", "Os"], "positions_angstrom": [[-4.288, 4.186, 5.59], [-10.011, 4.186, 5.59], [-1.424, 4.196, 5.5], [-7.148, 4.196, 5.5], [-2.812, 2.825, 6.243], [-8.536, 2.825, 6.243], [-0.028, 5.572, 6.238], [-5.752, 5.572, 6.238], [-0.038, 2.823, 6.262], [-5.762, 2.823, 6.262], [-2.816, 5.578, 6.24], [-8.539, 5.578, 6.24], [-1.422, 1.383, 5.604], [-7.145, 1.383, 5.604], [-4.288, 1.391, 6.772], [-10.011, 1.391, 6.772], [-0.004, 4.248, 7.83], [-5.728, 4.248, 7.83], [-2.849, 4.162, 7.829], [-8.572, 4.162, 7.829], [-4.236, 0.009, 8.526], [-9.959, 0.009, 8.526], [-1.493, 0.021, 8.553], [-7.216, 0.021, 8.553], [-4.334, 2.782, 8.55], [-10.057, 2.782, 8.55], [-1.375, 2.792, 8.59], [-7.099, 2.792, 8.59], [0.0, 1.276, 9.42], [-5.723, 1.276, 9.42], [-2.862, 1.454, 9.421], [-8.585, 1.454, 9.421], [-1.428, 4.186, 10.271], [-7.154, 4.18, 10.279], [-4.295, 4.285, 10.253], [-10.022, 4.279, 10.264], [-11.362, 2.811, 11.085], [-5.641, 2.802, 11.066], [-2.774, 5.641, 11.156], [-8.491, 5.637, 11.179], [-2.944, 2.843, 11.154], [-8.67, 2.833, 11.178], [-5.807, 5.578, 11.15], [-0.092, 5.586, 11.153], [-4.296, 1.351, 11.913], [-10.035, 1.346, 11.924], [-1.421, 1.466, 11.911], [-7.131, 1.48, 11.898], [-2.879, 4.253, 12.733], [-8.599, 4.234, 12.754], [-0.06, 4.272, 14.15], [-5.668, 4.234, 14.184], [-1.473, 0.064, 13.564], [-7.153, 0.015, 13.544], [-4.273, 0.043, 13.603], [-10.008, 0.002, 13.556], [-1.414, 2.873, 13.477], [-7.126, 2.891, 13.522], [-4.324, 2.857, 13.443], [-10.068, 2.85, 13.491], [-2.898, 1.584, 14.186], [-8.543, 1.486, 14.148], [-0.046, 1.436, 14.248], [-5.686, 1.412, 14.23], [-5.215, 9.507, 16.186], [-5.292, 6.668, 16.193], [-7.695, 4.53, 16.1], [-7.799, 7.3, 16.029], [-9.903, 5.788, 16.318], [-12.153, 4.223, 16.108], [-9.858, 8.764, 16.304], [-12.064, 7.09, 16.198], [-14.446, 5.35, 16.191], [-14.476, 8.055, 16.069], [-4.519, 5.194, 18.318], [-4.509, 8.008, 18.285], [-6.888, 6.115, 18.267], [-6.866, 8.924, 18.275], [-9.121, 7.339, 18.343], [-11.467, 5.615, 18.34], [-9.106, 4.519, 18.384], [-11.443, 8.482, 18.33], [-13.718, 6.794, 18.307], [-13.74, 3.932, 18.309], [-5.314, 9.242, 20.506], [-5.314, 6.427, 20.506], [-7.603, 4.738, 20.506], [-7.603, 7.553, 20.506], [-9.893, 5.864, 20.506], [-12.182, 4.175, 20.506], [-9.893, 8.679, 20.506], [-12.182, 6.99, 20.506], [-14.472, 5.301, 20.506], [-14.472, 8.116, 20.506], [-4.551, 5.114, 22.662], [-4.551, 7.928, 22.662], [-6.84, 6.24, 22.662], [-6.84, 9.054, 22.662], [-9.13, 7.366, 22.662], [-11.419, 5.677, 22.662], [-9.13, 4.551, 22.662], [-11.419, 8.492, 22.662], [-13.708, 6.802, 22.662], [-13.708, 3.988, 22.662]]}, "structure_relaxed_by_DFT": {"cell_angstrom": [[0.0, 5.63, 0.0], [-11.447, 0.0, 0.0], [0.0, 0.0, 28.162]], "elements": ["N", "N", "N", "N", "Mo", "Mo", "Mo", "Mo", "Mo", "Mo", "Mo", "Mo", "N", "N", "N", "N", "N", "N", "N", "N", "Mo", "Mo", "Mo", "Mo", "Mo", "Mo", "Mo", "Mo", "N", "N", "N", "N", "N", "N", "N", "N", "Mo", "Mo", "Mo", "Mo", "Mo", "Mo", "Mo", "Mo", "N", "N", "N", "N", "N", "N", "N", "N", "Mo", "Mo", "Mo", "Mo", "Mo", "Mo", "Mo", "Mo", "N", "N", "N", "N", "Os", "Os", "Os", "Os", "Os", "Os", "Os", "Os", "Os", "Os", "Os", "Os", "Os", "Os", "Os", "Os", "Os", "Os", "Os", "Os", "Os", "Os", "Os", "Os", "Os", "Os", "Os", "Os", "Os", "Os", "Os", "Os", "Os", "Os", "Os", "Os", "Os", "Os", "Os", "Os"], "positions_angstrom": [[-4.288, 4.186, 5.59], [-10.011, 4.186, 5.59], [-1.424, 4.196, 5.5], [-7.148, 4.196, 5.5], [-2.812, 2.825, 6.243], [-8.536, 2.825, 6.243], [-0.028, 5.572, 6.238], [-5.752, 5.572, 6.238], [-0.038, 2.823, 6.262], [-5.762, 2.823, 6.262], [-2.816, 5.578, 6.24], [-8.539, 5.578, 6.24], [-1.422, 1.383, 5.604], [-7.145, 1.383, 5.604], [-4.288, 1.391, 6.772], [-10.011, 1.391, 6.772], [-0.004, 4.248, 7.83], [-5.728, 4.248, 7.83], [-2.849, 4.162, 7.829], [-8.572, 4.162, 7.829], [-4.236, 0.009, 8.526], [-9.959, 0.009, 8.526], [-1.493, 0.021, 8.553], [-7.216, 0.021, 8.553], [-4.334, 2.782, 8.55], [-10.057, 2.782, 8.55], [-1.375, 2.792, 8.59], [-7.099, 2.792, 8.59], [0.0, 1.276, 9.42], [-5.723, 1.276, 9.42], [-2.862, 1.454, 9.421], [-8.585, 1.454, 9.421], [-1.424, 4.189, 10.26], [-7.151, 4.184, 10.27], [-4.287, 4.274, 10.23], [-10.016, 4.268, 10.242], [-11.365, 2.802, 11.048], [-5.661, 2.8, 11.015], [-2.771, 5.64, 11.1], [-8.492, 5.639, 11.125], [-2.919, 2.837, 11.108], [-8.646, 2.826, 11.134], [-5.798, 5.584, 11.126], [-0.093, 5.593, 11.114], [-4.288, 1.349, 11.866], [-10.026, 1.35, 11.898], [-1.419, 1.452, 11.881], [-7.132, 1.479, 11.861], [-2.881, 4.269, 12.721], [-8.615, 4.248, 12.752], [-0.098, 4.26, 14.1], [-5.672, 4.219, 14.148], [-1.472, 0.072, 13.507], [-7.142, 0.016, 13.491], [-4.288, 0.062, 13.586], [-10.017, 0.007, 13.53], [-1.424, 2.87, 13.404], [-7.125, 2.883, 13.473], [-4.335, 2.881, 13.357], [-10.064, 2.85, 13.439], [-2.921, 1.626, 14.128], [-8.528, 1.482, 14.108], [-0.054, 1.456, 14.226], [-5.709, 1.422, 14.193], [-5.242, 9.442, 16.117], [-5.334, 6.597, 16.123], [-7.712, 4.534, 16.046], [-7.825, 7.309, 15.987], [-9.936, 5.776, 16.23], [-12.194, 4.19, 16.034], [-9.897, 8.724, 16.237], [-12.088, 7.077, 16.159], [-14.476, 5.3, 16.128], [-14.51, 7.987, 16.028], [-4.564, 5.129, 18.252], [-4.556, 7.938, 18.229], [-6.908, 6.11, 18.21], [-6.881, 8.939, 18.218], [-9.162, 7.299, 18.268], [-11.489, 5.592, 18.263], [-9.146, 4.489, 18.28], [-11.47, 8.453, 18.268], [-13.754, 6.752, 18.237], [-13.776, 3.898, 18.229], [-5.343, 9.213, 20.389], [-5.343, 6.398, 20.389], [-7.633, 4.709, 20.389], [-7.633, 7.524, 20.389], [-9.922, 5.835, 20.389], [-12.211, 4.146, 20.389], [-9.922, 8.65, 20.389], [-12.211, 6.961, 20.389], [-14.501, 5.272, 20.389], [-14.501, 8.087, 20.389], [-4.58, 5.085, 22.545], [-4.58, 7.9, 22.545], [-6.87, 6.211, 22.545], [-6.87, 9.026, 22.545], [-9.159, 7.337, 22.545], [-11.448, 5.648, 22.545], [-9.159, 4.522, 22.545], [-11.448, 8.463, 22.545], [-13.738, 6.774, 22.545], [-13.738, 3.959, 22.545]]}, "run_times": ["search of a film's placings with PET-MAD (104 atoms): 58 s on 16 vCPUs (Intel Xeon).", "r²SCAN+rVV10 relaxation of a slab, 5 runs (40 to 104 atoms): 26 to 482 s each on 16 vCPUs (AMD EPYC, Intel Xeon)."]}